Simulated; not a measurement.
{"series": "Added F atoms in amorphous In–Zn oxides", "what_changes": "Zn's share of the cations, and the rate of cooling where the members' names differ in it", "about": "These values are gathered from the members' own records, and the series may have further members that aren't given here. A pair of members is compared in the methods that have both. The methods disagree on it if two put it in opposite orders, each by more than any stated margin, and it's otherwise too close to tell if one is within that margin. Signs are counted likewise. A percentage is null where the mean size is within the margin. Agreement between methods doesn't show that they're right.", "quantities": [{"quantity": "the mean over sites of the barrier of the lowest hop found at charge −1 (F moves to another place), in eV", "methods_and_checks": ["Plane-wave PAW DFT in our DFT code, in periodic amorphous cells of about 72 metal atoms that a learned potential quenched and r²SCAN relaxed. r²SCAN found the structures, and the hybrids are single points there. DD-PBE0 has 1/ε∞ of exact exchange, and HISS is a double range-separated hybrid. Each site is an O that was chosen at random, apart from its cell's others. \"HSE06, relaxed\" is no single point, but has each structure converged again in HSE06. At each charge DFT relaxed starting structures about the site. Where a first round of those gave a form of the wanted sort, with an even number of electrons, a learned potential proposed more. The lowest form of that sort was taken, which needn't be the lowest in the cell. Where hops were searched, it then settled, step by step, into any lower minimum that it reaches with its charge kept, either over less than 0.2 eV or, if that minimum is no hop away, by a way no higher than its lowest hop. The film wasn't annealed about it. Only the ion F⁻ was searched, between the film's atoms or in the place of an O that it pushes out. The first starts lay within about 3.5 Å of the chosen O, and were followed wherever they relaxed to. A hop moves the defect by over 1.5 Å, or changes which anions are bonded to each other. It keeps its charge all the way, and in r²SCAN has a barrier back of at least 0.15 eV. Ways on which the charge leaves for a band weren't aimed at, and don't count. A move of under 2.5 Å counts only if the ion both loses a metal and gains one. Changing places with an O was hardly searched. A hop may only cross the void that it's in, and leaving that can take several times as much, so the lowest doesn't show how mobile it is. A hop's barrier is r²SCAN's highest saddle over the start, with no zero-point energy or correction for images. Where it has several, those within 0.1 eV of that one were tested too, and some lower ones, as where its prefactor is large. Its rate adds the waiting time over any of them that lengthens the wait by a quarter or more in some method. An untested one may still be the slowest. A rate is along that one way, and counts no time in any minimum but the start. A hop's end may fall further. A single hop may be undone, so these aren't the activation energies of diffusion. A hop is a site's lowest of its sort in r²SCAN, even where the defect would sooner ionise. A site has no value where none of that sort was converged, and may have none where its search suggests a lower one, so those that have one needn't be typical. Nor has it one in a method in which the hop is shallow, with a filled level at its start or a counted saddle over the conduction edge or within 0.3 eV of it. Of a site's hops that end with the same sort of bonds among anions, only the lowest counts, and none does where a lower way was left unjoined. Two sites that lead to one form and hop count once. The methods share their sites, so they can agree on a difference that is only the sites' scatter. At 14 sites of seven such defects in two compositions, r²SCAN's search was repeated with about twice the starts and paths. Two, of F and Cl in an O's place, found lower starts and hadn't ended. Of the others' 14 lowest barriers, eight stayed within 0.05 eV, and six fell, by 3 to 23%, so a lower hop is often missed. Converged again in cells four times as large, in r²SCAN at the lower cutoff, 13 barriers moved by 0.06 eV (root mean square; 4% of their mean), and one of them by about 20%. Another, which moves 26 atoms, didn't converge there. At the same structures, 94 r²SCAN barriers, none of them O₂'s, differed in VASP by 0.05 eV (root mean square; 4% of their mean), and the oxide ion's by 9%. Against the RPA at the same structures, 131 barriers of F, Cl, N₂ and the oxide ion differed by 8% in r²SCAN, 4% in HSE06, 5% in DD-PBE0 and 14% in HISS (root mean squares, over their mean of 1.3 eV). These defects' prefactors weren't tested, and nor was the harmonic approximation. We know of no measured barrier or rate that is surely this defect's, so these values are unchecked."], "members": [{"member": "In:Ga:Zn = 1:0:0, cooled at 30 K/ps", "note": "Over 11 of 14 sites, with a standard error of about 0.12.", "r²SCAN": 0.94, "HSE06": 0.97, "DD-PBE0": 0.97, "HISS": 1.05, "HSE06, relaxed": 0.97}, {"member": "In:Ga:Zn = 5:0:1, cooled at 30 K/ps", "note": "Over 13 of 14 sites, with a standard error of about 0.13.", "r²SCAN": 0.98, "HSE06": 0.99, "DD-PBE0": 0.99, "HISS": 1.04, "HSE06, relaxed": 0.98}, {"member": "In:Ga:Zn = 2:0:1, cooled at 30 K/ps", "note": "Over 15 of 16 sites, with a standard error of about 0.11.", "r²SCAN": 0.96, "HSE06": 0.98, "DD-PBE0": 0.98, "HISS": 1.06, "HSE06, relaxed": 0.98}, {"member": "In:Ga:Zn = 1:0:1, cooled at 10 K/ps", "note": "Over 12 of 14 sites, with a standard error of about 0.12.", "r²SCAN": 1.01, "HSE06": 1.01, "DD-PBE0": 1.01, "HISS": 1.03, "HSE06, relaxed": 1.0}, {"member": "In:Ga:Zn = 1:0:2, cooled at 10 K/ps", "note": "Over 12 of 14 sites, with a standard error of about 0.11.", "r²SCAN": 0.97, "HSE06": 0.98, "DD-PBE0": 0.98, "HISS": 1.0, "HSE06, relaxed": 0.97}, {"member": "In:Ga:Zn = 1:0:3, cooled at 30 K/ps", "note": "Over 11 of 14 sites, with a standard error of about 0.11.", "r²SCAN": 0.81, "HSE06": 0.8, "DD-PBE0": 0.81, "HISS": 0.81, "HSE06, relaxed": 0.8}, {"member": "In:Ga:Zn = 1:0:5, cooled at 30 K/ps", "note": "Over 10 of 12 sites, with a standard error of about 0.14.", "r²SCAN": 0.93, "HSE06": 0.97, "DD-PBE0": 0.98, "HISS": 1.05, "HSE06, relaxed": 0.97}], "agreement": {"margin": 0.2, "all methods": {"on_each_member's_sign": {"agree": 7, "disagree": 0}, "on_each_pair's_order": {"agree": 0, "disagree": 0, "too_close_to_tell": 21}}, "HSE06 against r²SCAN": {"on_each_member's_sign": {"agree": 7, "disagree": 0}, "on_each_pair's_order": {"agree": 0, "disagree": 0, "too_close_to_tell": 21}, "mean_difference": 0.0143, "mean_absolute_difference_as_percent_of_the_mean_size": 1.8, "mean_absolute_difference_in_changes_between_members_as_percent_of_their_mean_size": null}, "DD-PBE0 against r²SCAN": {"on_each_member's_sign": {"agree": 7, "disagree": 0}, "on_each_pair's_order": {"agree": 0, "disagree": 0, "too_close_to_tell": 21}, "mean_difference": 0.0171, "mean_absolute_difference_as_percent_of_the_mean_size": 1.8, "mean_absolute_difference_in_changes_between_members_as_percent_of_their_mean_size": null}, "HISS against r²SCAN": {"on_each_member's_sign": {"agree": 7, "disagree": 0}, "on_each_pair's_order": {"agree": 0, "disagree": 0, "too_close_to_tell": 21}, "mean_difference": 0.0629, "mean_absolute_difference_as_percent_of_the_mean_size": 6.7, "mean_absolute_difference_in_changes_between_members_as_percent_of_their_mean_size": null}, "HSE06, relaxed against r²SCAN": {"on_each_member's_sign": {"agree": 7, "disagree": 0}, "on_each_pair's_order": {"agree": 0, "disagree": 0, "too_close_to_tell": 21}, "mean_difference": 0.01, "mean_absolute_difference_as_percent_of_the_mean_size": 1.7, "mean_absolute_difference_in_changes_between_members_as_percent_of_their_mean_size": null}}}, {"quantity": "the mean over sites of log10 of the rate per second of the lowest hop found at charge −1 (F moves to another place), at 400 °C", "methods_and_checks": ["Plane-wave PAW DFT in our DFT code, in periodic amorphous cells of about 72 metal atoms that a learned potential quenched and r²SCAN relaxed. r²SCAN found the structures, and the hybrids are single points there. DD-PBE0 has 1/ε∞ of exact exchange, and HISS is a double range-separated hybrid. Each site is an O that was chosen at random, apart from its cell's others. \"HSE06, relaxed\" is no single point, but has each structure converged again in HSE06. At each charge DFT relaxed starting structures about the site. Where a first round of those gave a form of the wanted sort, with an even number of electrons, a learned potential proposed more. The lowest form of that sort was taken, which needn't be the lowest in the cell. Where hops were searched, it then settled, step by step, into any lower minimum that it reaches with its charge kept, either over less than 0.2 eV or, if that minimum is no hop away, by a way no higher than its lowest hop. The film wasn't annealed about it. Only the ion F⁻ was searched, between the film's atoms or in the place of an O that it pushes out. The first starts lay within about 3.5 Å of the chosen O, and were followed wherever they relaxed to. A hop moves the defect by over 1.5 Å, or changes which anions are bonded to each other. It keeps its charge all the way, and in r²SCAN has a barrier back of at least 0.15 eV. Ways on which the charge leaves for a band weren't aimed at, and don't count. A move of under 2.5 Å counts only if the ion both loses a metal and gains one. Changing places with an O was hardly searched. A hop may only cross the void that it's in, and leaving that can take several times as much, so the lowest doesn't show how mobile it is. A hop's barrier is r²SCAN's highest saddle over the start, with no zero-point energy or correction for images. Where it has several, those within 0.1 eV of that one were tested too, and some lower ones, as where its prefactor is large. Its rate adds the waiting time over any of them that lengthens the wait by a quarter or more in some method. An untested one may still be the slowest. A rate is along that one way, and counts no time in any minimum but the start. A hop's end may fall further. A single hop may be undone, so these aren't the activation energies of diffusion. A hop is a site's lowest of its sort in r²SCAN, even where the defect would sooner ionise. A site has no value where none of that sort was converged, and may have none where its search suggests a lower one, so those that have one needn't be typical. Nor has it one in a method in which the hop is shallow, with a filled level at its start or a counted saddle over the conduction edge or within 0.3 eV of it. Of a site's hops that end with the same sort of bonds among anions, only the lowest counts, and none does where a lower way was left unjoined. Rates are from harmonic transition-state theory with quantum modes and no thermal expansion, times Skodje and Truhlar's tunnelling factor for a parabolic barrier. A prefactor is one saddle's rate divided by exp(−barrier/kT), so it includes the zero-point energy, which the barrier leaves out. Every method's rate has r²SCAN's prefactor, in which any other mode within 15 cm⁻¹ of zero counts as 15. Two sites that lead to one form and hop count once. The methods share their sites, so they can agree on a difference that is only the sites' scatter. At 14 sites of seven such defects in two compositions, r²SCAN's search was repeated with about twice the starts and paths. Two, of F and Cl in an O's place, found lower starts and hadn't ended. Of the others' 14 lowest barriers, eight stayed within 0.05 eV, and six fell, by 3 to 23%, so a lower hop is often missed. Converged again in cells four times as large, in r²SCAN at the lower cutoff, 13 barriers moved by 0.06 eV (root mean square; 4% of their mean), and one of them by about 20%. Another, which moves 26 atoms, didn't converge there. At the same structures, 94 r²SCAN barriers, none of them O₂'s, differed in VASP by 0.05 eV (root mean square; 4% of their mean), and the oxide ion's by 9%. Against the RPA at the same structures, 131 barriers of F, Cl, N₂ and the oxide ion differed by 8% in r²SCAN, 4% in HSE06, 5% in DD-PBE0 and 14% in HISS (root mean squares, over their mean of 1.3 eV). These defects' prefactors weren't tested, and nor was the harmonic approximation. We know of no measured barrier or rate that is surely this defect's, so these values are unchecked."], "members": [{"member": "In:Ga:Zn = 1:0:0, cooled at 30 K/ps", "note": "Over 11 of 14 sites, with a standard error of about 0.90.", "r²SCAN": 5.6, "HSE06": 5.4, "DD-PBE0": 5.4, "HISS": 4.8, "HSE06, relaxed": 5.4}, {"member": "In:Ga:Zn = 5:0:1, cooled at 30 K/ps", "note": "Over 13 of 14 sites, with a standard error of about 0.93.", "r²SCAN": 5.5, "HSE06": 5.5, "DD-PBE0": 5.5, "HISS": 5.0, "HSE06, relaxed": 5.5}, {"member": "In:Ga:Zn = 2:0:1, cooled at 30 K/ps", "note": "Over 15 of 16 sites, with a standard error of about 0.76.", "r²SCAN": 5.7, "HSE06": 5.5, "DD-PBE0": 5.6, "HISS": 5.0, "HSE06, relaxed": 5.6}, {"member": "In:Ga:Zn = 1:0:1, cooled at 10 K/ps", "note": "Over 12 of 14 sites, with a standard error of about 0.82.", "r²SCAN": 4.8, "HSE06": 4.8, "DD-PBE0": 4.8, "HISS": 4.6, "HSE06, relaxed": 4.8}, {"member": "In:Ga:Zn = 1:0:2, cooled at 10 K/ps", "note": "Over 12 of 14 sites, with a standard error of about 0.85.", "r²SCAN": 5.7, "HSE06": 5.6, "DD-PBE0": 5.6, "HISS": 5.4, "HSE06, relaxed": 5.6}, {"member": "In:Ga:Zn = 1:0:3, cooled at 30 K/ps", "note": "Over 11 of 14 sites, with a standard error of about 0.87.", "r²SCAN": 6.7, "HSE06": 6.7, "DD-PBE0": 6.7, "HISS": 6.7, "HSE06, relaxed": 6.8}, {"member": "In:Ga:Zn = 1:0:5, cooled at 30 K/ps", "note": "Over 10 of 12 sites, with a standard error of about 1.04.", "r²SCAN": 6.4, "HSE06": 6.1, "DD-PBE0": 6.1, "HISS": 5.5, "HSE06, relaxed": 6.1}], "agreement": {"margin": 1.47, "all methods": {"on_each_member's_sign": {"agree": 7, "disagree": 0}, "on_each_pair's_order": {"agree": 1, "disagree": 0, "too_close_to_tell": 20}}, "HSE06 against r²SCAN": {"on_each_member's_sign": {"agree": 7, "disagree": 0}, "on_each_pair's_order": {"agree": 1, "disagree": 0, "too_close_to_tell": 20}, "mean_difference": -0.114, "mean_absolute_difference_as_percent_of_the_mean_size": 2.0, "mean_absolute_difference_in_changes_between_members_as_percent_of_their_mean_size": null}, "DD-PBE0 against r²SCAN": {"on_each_member's_sign": {"agree": 7, "disagree": 0}, "on_each_pair's_order": {"agree": 1, "disagree": 0, "too_close_to_tell": 20}, "mean_difference": -0.1, "mean_absolute_difference_as_percent_of_the_mean_size": 1.7, "mean_absolute_difference_in_changes_between_members_as_percent_of_their_mean_size": null}, "HISS against r²SCAN": {"on_each_member's_sign": {"agree": 7, "disagree": 0}, "on_each_pair's_order": {"agree": 1, "disagree": 0, "too_close_to_tell": 20}, "mean_difference": -0.486, "mean_absolute_difference_as_percent_of_the_mean_size": 8.4, "mean_absolute_difference_in_changes_between_members_as_percent_of_their_mean_size": null}, "HSE06, relaxed against r²SCAN": {"on_each_member's_sign": {"agree": 7, "disagree": 0}, "on_each_pair's_order": {"agree": 1, "disagree": 0, "too_close_to_tell": 20}, "mean_difference": -0.0857, "mean_absolute_difference_as_percent_of_the_mean_size": 2.0, "mean_absolute_difference_in_changes_between_members_as_percent_of_their_mean_size": null}}}, {"quantity": "the mean over sites of the formation energy at charge −1, in eV", "methods_and_checks": ["Plane-wave PAW DFT in our DFT code, in periodic amorphous cells of about 72 metal atoms that a learned potential quenched and r²SCAN relaxed. r²SCAN found the structures, and the hybrids are single points there. DD-PBE0 has 1/ε∞ of exact exchange, and HISS is a double range-separated hybrid. Each site is an O that was chosen at random, apart from its cell's others. \"HSE06, relaxed\" is no single point, but has each structure converged again in HSE06. At each charge DFT relaxed starting structures about the site. Where a first round of those gave a form of the wanted sort, with an even number of electrons, a learned potential proposed more. The lowest form of that sort was taken, which needn't be the lowest in the cell. Where hops were searched, it then settled, step by step, into any lower minimum that it reaches with its charge kept, either over less than 0.2 eV or, if that minimum is no hop away, by a way no higher than its lowest hop. The film wasn't annealed about it. Only the ion F⁻ was searched, between the film's atoms or in the place of an O that it pushes out. The first starts lay within about 3.5 Å of the chosen O, and were followed wherever they relaxed to. A formation energy has the Fermi level at the same method's conduction edge, counts F from ½F₂ at rest, and has Kumagai and Oba's correction for a charge's images. A site that has no such form, as one that traps nothing, has no value. Two sites that lead to one form count once. The methods share their sites, so they can agree on a difference that is only the sites' scatter. At 30 sites of ten such defects in three compositions, r²SCAN's search was repeated with up to twice the starts and other random shakes. Of their 55 forms, 51 kept their energy within 0.05 eV. The other four differed by 0.3 to 0.5 eV (20 to 35% of r²SCAN's mean gap), two each way, so a search can miss a lower form. In cells four times as large, relaxed again in r²SCAN at the lower cutoff and with no new search, 55 formation energies moved by 0.13 eV, and 39 levels by 0.12 (root mean squares; both about 9% of that gap). Those of charged added O, of two holes and of two trapped electrons moved by up to 0.5. At the same structures, 16 r²SCAN levels differed in VASP by 0.04 eV, and 47 formation energies by 0.08 (root mean squares; 3 and 6% of that gap). No energy or level of this defect in an amorphous film was compared with a measurement, so those and their trends with composition are unchecked. In crystals, the enthalpies of making ZnF₂ and GaF₃ from their metals' oxides and F₂, with O₂ given off, were compared with measured ones, at 298 K and with r²SCAN's harmonic modes. HSE06's were 2.5% off (0.05 eV for each F; a root mean square), within our bar of 0.2 eV, r²SCAN's and DD-PBE0's 3%, and HISS's 6%. HSE06's gap of amorphous InGaZnO₄ is 21% under measured ones, and DD-PBE0's and HISS's are 8 to 9% over."], "members": [{"member": "In:Ga:Zn = 1:0:0, cooled at 30 K/ps", "note": "Over 12 of 14 sites, with a standard error of about 0.09. Hops were searched at 14 sites, which lets a form settle lower.", "r²SCAN": -2.91, "HSE06": -2.79, "DD-PBE0": -3.08, "HISS": -3.49, "HSE06, relaxed": -2.82}, {"member": "In:Ga:Zn = 5:0:1, cooled at 30 K/ps", "note": "Over 13 of 14 sites, with a standard error of about 0.08. Hops were searched at 14 sites, which lets a form settle lower.", "r²SCAN": -2.84, "HSE06": -2.77, "DD-PBE0": -3.05, "HISS": -3.5, "HSE06, relaxed": -2.8}, {"member": "In:Ga:Zn = 2:0:1, cooled at 30 K/ps", "note": "Over 15 of 16 sites, with a standard error of about 0.07. Hops were searched at 16 sites, which lets a form settle lower.", "r²SCAN": -2.98, "HSE06": -2.89, "DD-PBE0": -3.18, "HISS": -3.57, "HSE06, relaxed": -2.91}, {"member": "In:Ga:Zn = 1:0:1, cooled at 10 K/ps", "note": "Over 13 of 14 sites, with a standard error of about 0.08. Hops were searched at 13 sites, which lets a form settle lower.", "r²SCAN": -2.95, "HSE06": -2.87, "DD-PBE0": -3.18, "HISS": -3.52, "HSE06, relaxed": -2.9}, {"member": "In:Ga:Zn = 1:0:2, cooled at 10 K/ps", "note": "Over 13 of 14 sites, with a standard error of about 0.06. Hops were searched at 12 sites, which lets a form settle lower.", "r²SCAN": -2.99, "HSE06": -2.94, "DD-PBE0": -3.25, "HISS": -3.61, "HSE06, relaxed": -2.96}, {"member": "In:Ga:Zn = 1:0:3, cooled at 30 K/ps", "note": "Over 12 of 14 sites, with a standard error of about 0.06. Hops were searched at 14 sites, which lets a form settle lower.", "r²SCAN": -2.82, "HSE06": -2.77, "DD-PBE0": -3.1, "HISS": -3.43, "HSE06, relaxed": -2.79}, {"member": "In:Ga:Zn = 1:0:5, cooled at 30 K/ps", "note": "Over 10 of 12 sites, with a standard error of about 0.12. Hops were searched at 12 sites, which lets a form settle lower.", "r²SCAN": -3.0, "HSE06": -3.01, "DD-PBE0": -3.34, "HISS": -3.74, "HSE06, relaxed": -3.02}], "agreement": {"margin": 0.16, "all methods": {"on_each_member's_sign": {"agree": 7, "disagree": 0}, "on_each_pair's_order": {"agree": 1, "disagree": 0, "too_close_to_tell": 20}}, "HSE06 against r²SCAN": {"on_each_member's_sign": {"agree": 7, "disagree": 0}, "on_each_pair's_order": {"agree": 2, "disagree": 0, "too_close_to_tell": 19}, "mean_difference": 0.0643, "mean_absolute_difference_as_percent_of_the_mean_size": 2.3, "mean_absolute_difference_in_changes_between_members_as_percent_of_their_mean_size": null}, "DD-PBE0 against r²SCAN": {"on_each_member's_sign": {"agree": 7, "disagree": 0}, "on_each_pair's_order": {"agree": 1, "disagree": 0, "too_close_to_tell": 20}, "mean_difference": -0.241, "mean_absolute_difference_as_percent_of_the_mean_size": 8.2, "mean_absolute_difference_in_changes_between_members_as_percent_of_their_mean_size": null}, "HISS against r²SCAN": {"on_each_member's_sign": {"agree": 7, "disagree": 0}, "on_each_pair's_order": {"agree": 2, "disagree": 0, "too_close_to_tell": 19}, "mean_difference": -0.624, "mean_absolute_difference_as_percent_of_the_mean_size": 21.3, "mean_absolute_difference_in_changes_between_members_as_percent_of_their_mean_size": null}, "HSE06, relaxed against r²SCAN": {"on_each_member's_sign": {"agree": 7, "disagree": 0}, "on_each_pair's_order": {"agree": 2, "disagree": 0, "too_close_to_tell": 19}, "mean_difference": 0.0414, "mean_absolute_difference_as_percent_of_the_mean_size": 1.6, "mean_absolute_difference_in_changes_between_members_as_percent_of_their_mean_size": null}}}]}